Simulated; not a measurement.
{"formula": "C6H12CaN4O9S2", "space_group": "P-1", "property": "Bader charges", "method": {"name": "r²SCAN+rVV10, with Bader's analysis of the density", "program": "our DFT code", "known_error": "In our tests on over 100 crystals, our DFT code's and VASP's mean charges of an element differed by 0.01 e in the median, and by about 0.3 e at most, in perchlorates, where our DFT code's match a calculation with all the electrons."}, "notes": ["Sites are numbered by element in the order of the structure's list, and are given only where an element's atoms differ by 0.05 e or more.", "A Bader charge is not an oxidation state: in a salt it's usually smaller, and in an alloy it also counts how the atoms share the space.", "Our own script averages the atoms' charges, and gives any maximum of the density on a bond between two like atoms of a non-metal or metalloid to those atoms.", "The remaining notes are on the crystal's structure and ground state.", "The gap in r²SCAN+rVV10 is typically 20 to 30% too narrow, by our tests."], "structure": {"cell": {"a": 5.866, "b": 9.164, "c": 12.787, "alpha": 76.14, "beta": 89.77, "gamma": 79.45}, "sites": [["Ca", "2i", 0.189, 0.0572, 0.2004], ["C", "2i", 0.1292, 0.4473, 0.1277], ["C", "2i", 0.2053, 0.448, 0.6478], ["C", "2i", 0.2243, 0.5802, 0.1021], ["C", "2i", 0.2929, 0.5822, 0.6253], ["C", "2i", 0.4616, 0.5308, 0.1197], ["C", "2i", 0.4659, 0.4632, 0.3797], ["O", "2i", 0.0289, 0.8608, 0.3262], ["O", "2i", 0.0785, 0.2211, 0.4497], ["O", "2i", 0.0967, 0.8114, 0.9404], ["O", "2i", 0.1009, 0.7913, 0.719], ["O", "2i", 0.1655, 0.2386, 0.9131], ["O", "2i", 0.1902, 0.8588, 0.1113], ["O", "2i", 0.2906, 0.8675, 0.5528], ["O", "2i", 0.449, 0.975, 0.3545], ["O", "2i", 0.4538, 0.974, 0.8816], ["N", "2i", 0.2948, 0.324, 0.1592], ["N", "2i", 0.3885, 0.3344, 0.6554], ["N", "2i", 0.4095, 0.6147, 0.3614], ["N", "2i", 0.4946, 0.378, 0.1524], ["H", "2i", 0.0497, 0.5639, 0.8755], ["H", "2i", 0.0296, 0.136, 0.603], ["H", "2i", 0.0312, 0.4266, 0.6586], ["H", "2i", 0.1505, 0.7676, 0.3403], ["H", "2i", 0.3364, 0.3915, 0.3966], ["H", "2i", 0.3439, 0.9065, 0.9049], ["H", "2i", 0.3732, 0.9393, 0.4217], ["H", "2i", 0.3536, 0.6949, 0.8187], ["H", "2i", 0.39, 0.2201, 0.6651], ["H", "2i", 0.3815, 0.0693, 0.8989], ["H", "2i", 0.3988, 0.4055, 0.8877], ["H", "2i", 0.4465, 0.9633, 0.6256], ["S", "2i", 0.0735, 0.7666, 0.0587], ["S", "2i", 0.1376, 0.7674, 0.6093]], "relaxed_in": "r²SCAN+rVV10", "starting_structure": "a measured one from the Crystallography Open Database"}, "values": {"mean_charges_e": {"Ca": 1.69, "C": 0.27, "O": -1.37, "N": -0.82, "H": 0.45, "S": 3.44}, "charges_of_unlike_sites_e": {"C1": 0.54, "C2": 0.48, "C3": -0.2, "C4": -0.2, "C5": 0.46, "C6": 0.53, "O1": -1.26, "O2": -1.4, "O3": -1.43, "O4": -1.43, "O5": -1.41, "O6": -1.43, "O7": -1.42, "O8": -1.27, "O9": -1.26, "N1": -0.77, "N2": -0.87, "N3": -0.76, "N4": -0.87, "H1": 0.1, "H2": 0.62, "H3": 0.14, "H4": 0.62, "H5": 0.14, "H6": 0.62, "H7": 0.64, "H8": 0.52, "H9": 0.53, "H10": 0.64, "H11": 0.18, "H12": 0.64}, "mean_basin_volumes_Å3": {"Ca": 12.0, "C": 9.9, "O": 17.2, "N": 13.2, "H": 3.2, "S": 5.0}}, "ground_state": {"method": "r²SCAN+rVV10", "program": "our DFT code", "energy_above_hull_meV_per_atom": 192, "magnetic_order": "none"}, "run_times": {"this_property": ["Our DFT code, r²SCAN+rVV10 single point with Bader charges (68 atoms, 72 k-points): 45 s on 16 vCPUs (AMD EPYC)."]}}